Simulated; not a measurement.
{"material": "amorphous SiO₂/largely crystalline HfO₂ with an oxide layer of 75% Th and 25% Al", "family": "dipole layers between amorphous silica and largely crystalline hafnia", "design": {"dopant": "Th", "codopant": "Al", "share": 25}, "added_cations_1e14_per_cm2": {"Al": 1.81, "Th": 5.44}, "method": "Learned potentials made this structure. NEP89 quenched the two films, and PET-MAD relaxed them, and then, with every mass set to 25 u, melted the middle of the stack at 5000 K, held it at 3200 K for 4.5 ps, cooled it to 1400 K in 9 ps and then to 100 K, and relaxed it. r²SCAN at 500 eV (PAW, Γ point, dipole correction) then relaxed it for up to 12 steps, towards 0.12 eV/Å. Atoms tagged 0 stayed where the potentials put them, and those tagged 2 moved as one body. The undoped stacks' and crystalline oxides' values were calculated beforehand in the DFT code, with the same PAW files. A threshold shift is the vacuum step of a blank, which is the same stack with a layer of HfO₂, less this stack's.", "check_against_measurements": "This method missed its check: for six elements, differences between mean shifts were 0.32 V off, where 0.25 was allowed and predicting no change gives 0.44. That supports a large change's direction, and not its size. The other quantities are unchecked. Measured with Al alone, in other stacks: +40 mV for each 10¹⁴/cm² (Suarez-Segovia et al., IEEE Electron Device Letters), and +0.12 V for 0.56 nm of its oxide (Zheng et al., IEEE Transactions on Electron Devices, 2022). No measured shift was compared for Th.", "limits": "There is no silicon channel, gate metal or fixed charge, and the layer was put at the interface by hand. The potentials have no explicit long-range electrostatics. PET-MAD's energies favour large dipoles more than r²SCAN's do, so it probably exaggerates differences between layers. The slab's free faces can set its gap. The melt's height is fixed by an assumed volume for each oxide, which the added thickness mostly repeats.", "note": "This is one small glass. Its step scatters from glass to glass by 0.6 to 1.2 V, depending on the layer, so only the mean of many is a prediction. A state's shares are as the DFT code divides it among the atoms, and another division would give other shares.", "zero_of_the_shifts": "The blank only adds HfO₂ to HfO₂, which should shift nothing, yet its vacuum step lies 0.26 ± 0.05 V from that of the stack with no layer, for an unknown cause. So the zero of these shifts is unsure by about that much, and those from the blank were mostly more negative than the measured ones. This layer's mean shift is negative from the blank and positive from the stack with no layer, so the calculation doesn't show which way it moves a threshold.", "threshold_shift_of_all_cells_V": {"mean": -0.252, "standard_error": 0.064, "cells": 127, "mean_from_the_stack_with_no_layer": 0.019}, "r2SCAN": {"vacuum_step_hafnia_less_silica_eV": -1.944, "slab_gap_eV": 3.837, "highest_filled_state_shares": {"O": 0.87, "Si": 0.0, "Hf": 0.02, "Th": 0.11, "Al": 0.01}, "lowest_empty_state_shares": {"O": 0.39, "Si": 0.0, "Hf": 0.6, "Th": 0.0, "Al": 0.0}, "threshold_shift_V": 0.714, "largest_force_left_eV_per_angstrom": 0.665, "dopants": {"Al": {"effective_coordination_number": 4.3, "oxygen_bond_angstrom": 1.809, "share_of_its_oxygens_on_Si": 0.33, "share_of_its_oxygens_on_Hf": 0.33}, "Th": {"effective_coordination_number": 4.73, "oxygen_bond_angstrom": 2.268, "share_of_its_oxygens_on_Si": 0.33, "share_of_its_oxygens_on_Hf": 0.52}}, "Si_O_Si_bridges": 43, "oxygens_on_one_Si": 10, "O_O_bonds": 0}, "structure_from_the_learned_potentials": {"cell_angstrom": [10.5, 10.5, 29.0], "elements": "O Si O O Si Si O O O O O Si O Si O Si O O Si O O O O Si Si O Si O Si O Si O O O Si Si O O Si O O O Si O Si O Si Si Si O O O Si Si O O O Si O O O O O O O Si O O O O O O O O O Hf Hf O O O O O O O O Hf O O O O O O O Hf O O O O O O Hf Hf O O O O Hf O Hf Hf O O O Hf Hf O O O O Hf O O O Hf O Hf O O O Hf Hf Hf O Hf O Hf O Hf Hf Hf Hf O O Hf O O Th O O Th Th O Th O O O O O O Th O Al O Th Al O O", "tags": "10000011001001100010110110111100101010111001000100110000111000100000101021221112222212211222121221111221111112211112122111212222222222111122111111111111111111111111111", "positions_angstrom": [[8.697, 9.48, 9.482], [5.124, 1.172, 6.062], [5.323, 3.706, 8.4], [8.865, 1.651, 5.765], [7.66, 2.62, 6.284], [10.136, 1.412, 6.735], [7.181, 2.248, 12.591], [3.63, 0.435, 10.149], [8.237, 4.099, 6.032], [4.528, 6.225, 8.406], [0.606, 8.066, 12.158], [8.641, 9.618, 7.892], [7.549, 8.554, 5.04], [3.468, 0.854, 11.676], [2.985, 2.389, 11.764], [0.167, 6.698, 8.426], [8.772, 8.165, 7.19], [3.753, 8.69, 8.867], [2.818, 9.927, 9.201], [9.89, 0.076, 7.614], [2.26, 4.733, 12.101], [2.529, 8.51, 16.372], [0.75, 8.021, 7.63], [9.874, 7.126, 11.549], [1.046, 9.539, 11.618], [2.434, 0.303, 7.926], [6.878, 7.499, 10.94], [7.016, 5.926, 10.658], [2.29, 3.66, 10.9], [3.251, 4.212, 9.722], [5.025, 7.752, 8.451], [9.002, 6.321, 5.222], [6.159, 1.939, 10.175], [10.246, 2.674, 7.764], [8.916, 0.063, 10.675], [6.013, 2.256, 8.597], [10.151, 10.358, 11.725], [3.163, 4.462, 7.003], [10.012, 2.825, 9.433], [8.156, 4.25, 14.439], [5.991, 7.943, 12.2], [3.552, 1.296, 5.682], [1.809, 5.321, 6.7], [2.306, 10.352, 12.424], [9.44, 5.14, 6.25], [1.423, 5.681, 8.254], [2.34, 0.419, 6.316], [7.072, 3.962, 15.66], [8.935, 7.883, 5.582], [7.305, 10.165, 7.168], [1.533, 9.45, 10.076], [5.481, 3.888, 15.347], [4.047, 4.688, 8.395], [1.264, 8.144, 6.081], [5.156, 1.198, 7.7], [0.493, 4.634, 5.98], [6.204, 8.063, 9.536], [6.409, 1.228, 11.649], [9.306, 1.449, 9.969], [9.471, 5.82, 7.728], [0.996, 1.225, 5.91], [10.416, 8.448, 5.177], [8.44, 7.914, 11.448], [2.024, 6.709, 5.834], [6.22, 2.295, 5.572], [6.49, 9.203, 6.119], [7.465, 2.416, 7.888], [5.609, 8.139, 6.975], [10.34, 6.853, 10.0], [2.268, 9.375, 5.794], [0.961, 3.035, 10.19], [5.518, 10.246, 5.385], [4.33, 5.096, 23.91], [3.464, 2.391, 15.36], [6.815, 10.345, 22.142], [8.29, 3.346, 23.529], [9.484, 7.07, 19.789], [5.399, 8.524, 20.248], [0.086, 5.37, 15.564], [1.565, 3.342, 22.143], [4.333, 8.594, 23.906], [6.812, 3.347, 22.146], [9.537, 3.354, 21.942], [4.333, 1.595, 23.907], [5.081, 6.662, 18.318], [5.7, 5.096, 22.436], [4.29, 10.348, 21.949], [3.311, 5.141, 16.258], [5.896, 8.181, 16.645], [1.565, 6.842, 22.145], [1.89, 1.59, 23.957], [9.585, 1.598, 23.895], [7.435, 2.549, 16.472], [0.452, 5.093, 22.428], [7.47, 0.014, 11.43], [7.144, 8.597, 23.958], [1.89, 5.09, 23.958], [8.228, 8.854, 19.546], [2.971, 0.079, 17.942], [5.438, 1.698, 20.236], [1.483, 1.554, 18.376], [0.455, 8.592, 22.426], [4.286, 6.848, 21.951], [5.354, 5.038, 20.301], [0.206, 8.63, 20.327], [8.392, 0.542, 17.907], [6.5, 5.098, 18.521], [8.188, 7.09, 14.63], [6.498, 8.405, 18.564], [0.455, 1.592, 22.425], [7.146, 1.595, 23.956], [2.889, 1.575, 19.982], [5.77, 10.398, 18.462], [9.428, 10.409, 19.777], [3.918, 3.338, 19.831], [1.89, 8.594, 23.957], [4.557, 6.792, 14.567], [6.814, 6.845, 22.147], [1.568, 10.343, 22.14], [4.063, 7.153, 16.43], [0.08, 7.199, 18.115], [7.72, 3.632, 19.06], [9.583, 5.098, 23.902], [9.482, 3.224, 19.867], [9.585, 8.594, 23.898], [8.291, 6.844, 23.53], [4.285, 3.351, 21.952], [9.538, 6.847, 21.941], [7.143, 5.095, 23.96], [3.036, 3.342, 23.536], [8.291, 10.344, 23.527], [5.702, 1.595, 22.435], [9.541, 10.346, 21.941], [3.037, 10.342, 23.533], [0.003, 3.087, 18.105], [6.851, 1.715, 18.619], [2.604, 6.773, 18.169], [3.792, 6.688, 19.909], [3.037, 6.842, 23.536], [5.703, 8.596, 22.435], [4.15, 10.421, 19.76], [8.183, 1.506, 20.163], [10.248, 5.136, 20.088], [1.631, 8.64, 18.263], [9.609, 5.854, 12.583], [2.933, 8.678, 19.813], [6.603, 8.478, 14.299], [2.775, 4.972, 20.033], [8.232, 10.161, 14.939], [7.719, 4.264, 11.798], [9.19, 1.152, 15.904], [0.274, 1.611, 20.223], [3.016, 0.242, 15.428], [4.742, 9.822, 14.835], [0.36, 10.259, 18.34], [5.543, 4.541, 12.503], [4.973, 0.741, 12.29], [7.21, 5.192, 16.697], [9.025, 3.949, 9.994], [3.908, 4.728, 13.68], [2.722, 3.181, 17.924], [9.266, 5.748, 14.442], [0.979, 1.186, 16.278], [1.129, 5.11, 17.426], [4.074, 3.5, 16.597], [7.652, 6.599, 19.066], [5.217, 3.343, 18.09]]}, "structure_after_r2SCAN": {"cell_angstrom": [10.5, 10.5, 29.0], "elements": "O Si O O Si Si O O O O O Si O Si O Si O O Si O O O O Si Si O Si O Si O Si O O O Si Si O O Si O O O Si O Si O Si Si Si O O O Si Si O O O Si O O O O O O O Si O O O O O O O O O Hf Hf O O O O O O O O Hf O O O O O O O Hf O O O O O O Hf Hf O O O O Hf O Hf Hf O O O Hf Hf O O O O Hf O O O Hf O Hf O O O Hf Hf Hf O Hf O Hf O Hf Hf Hf Hf O O Hf O O Th O O Th Th O Th O O O O O O Th O Al O Th Al O O", "tags": "10000011001001100010110110111100101010111001000100110000111000100000101021221112222212211222121221111221111112211112122111212222222222111122111111111111111111111111111", "positions_angstrom": [[8.675, 9.516, 9.479], [5.124, 1.172, 6.062], [5.323, 3.706, 8.4], [8.865, 1.651, 5.765], [7.66, 2.62, 6.284], [10.136, 1.412, 6.735], [7.162, 2.286, 12.658], [3.664, 0.438, 10.13], [8.237, 4.099, 6.032], [4.528, 6.225, 8.406], [0.554, 8.134, 12.137], [8.641, 9.618, 7.892], [7.549, 8.554, 5.04], [3.465, 0.904, 11.63], [2.997, 2.436, 11.705], [0.167, 6.698, 8.426], [8.772, 8.165, 7.19], [3.753, 8.69, 8.867], [2.829, 9.93, 9.19], [9.89, 0.076, 7.614], [1.961, 4.739, 11.893], [1.85, 8.927, 15.862], [0.75, 8.021, 7.63], [9.804, 7.218, 11.489], [1.007, 9.59, 11.567], [2.434, 0.303, 7.926], [6.896, 7.586, 10.824], [7.148, 6.054, 10.46], [2.202, 3.606, 10.794], [3.216, 4.185, 9.679], [5.025, 7.752, 8.451], [9.002, 6.321, 5.222], [6.157, 2.002, 10.204], [10.246, 2.674, 7.764], [8.858, 0.1, 10.66], [6.013, 2.256, 8.597], [10.134, 10.442, 11.671], [3.163, 4.462, 7.003], [9.983, 2.808, 9.406], [7.841, 4.504, 14.171], [5.871, 7.935, 11.993], [3.552, 1.296, 5.682], [1.809, 5.321, 6.7], [2.256, 10.441, 12.359], [9.44, 5.14, 6.25], [1.423, 5.681, 8.254], [2.34, 0.419, 6.316], [6.67, 4.323, 15.316], [8.935, 7.883, 5.582], [7.305, 10.165, 7.168], [1.529, 9.474, 10.051], [5.109, 4.248, 14.921], [4.047, 4.688, 8.395], [1.264, 8.144, 6.081], [5.156, 1.198, 7.7], [0.493, 4.634, 5.98], [6.236, 8.169, 9.44], [6.401, 1.289, 11.683], [9.151, 1.507, 9.958], [9.471, 5.82, 7.728], [0.996, 1.225, 5.91], [10.416, 8.448, 5.177], [8.405, 8.062, 11.409], [2.024, 6.709, 5.834], [6.22, 2.295, 5.572], [6.49, 9.203, 6.119], [7.465, 2.416, 7.888], [5.609, 8.139, 6.975], [10.313, 6.938, 9.972], [2.268, 9.375, 5.794], [0.966, 2.823, 10.108], [5.518, 10.246, 5.385], [3.76, 5.534, 23.431], [3.172, 2.627, 15.034], [6.244, 10.782, 21.664], [7.719, 3.783, 23.051], [9.0, 7.485, 19.324], [4.872, 8.952, 19.804], [-0.27, 5.631, 15.298], [0.994, 3.78, 21.665], [3.762, 9.032, 23.428], [6.241, 3.784, 21.668], [8.966, 3.791, 21.463], [3.762, 2.033, 23.428], [4.624, 7.152, 17.842], [5.129, 5.534, 21.958], [3.719, 10.785, 21.471], [2.958, 5.574, 15.793], [5.73, 8.467, 16.237], [0.994, 7.28, 21.667], [1.32, 2.028, 23.478], [9.014, 2.035, 23.417], [6.948, 2.916, 16.127], [-0.12, 5.53, 21.95], [7.419, 0.049, 11.44], [6.574, 9.034, 23.479], [1.319, 5.527, 23.48], [7.788, 9.264, 19.028], [2.485, 0.47, 17.478], [4.906, 2.131, 19.764], [0.973, 1.979, 17.906], [-0.116, 9.029, 21.948], [3.715, 7.285, 21.473], [4.804, 5.478, 19.833], [-0.318, 9.07, 19.867], [7.947, 0.991, 17.441], [5.99, 5.554, 18.088], [7.91, 7.369, 14.316], [6.054, 8.837, 18.15], [-0.116, 2.029, 21.947], [6.574, 2.032, 23.478], [2.367, 2.0, 19.506], [5.282, 10.804, 18.008], [8.937, 10.851, 19.284], [3.416, 3.758, 19.34], [1.32, 9.031, 23.479], [4.338, 7.138, 14.148], [6.243, 7.282, 21.669], [0.996, 10.78, 21.662], [3.686, 7.773, 15.879], [-0.364, 7.579, 17.688], [7.199, 4.074, 18.646], [9.012, 5.535, 23.424], [8.974, 3.664, 19.384], [9.014, 9.031, 23.419], [7.72, 7.281, 23.052], [3.714, 3.788, 21.473], [8.967, 7.284, 21.463], [6.572, 5.532, 23.481], [2.465, 3.779, 23.057], [7.72, 10.781, 23.049], [5.131, 2.032, 21.957], [8.97, 10.783, 21.463], [2.466, 10.779, 23.054], [-0.458, 3.513, 17.661], [6.374, 2.132, 18.158], [2.219, 7.3, 17.649], [3.313, 7.167, 19.403], [2.466, 7.279, 23.057], [5.132, 9.033, 21.956], [3.635, 10.844, 19.279], [7.673, 1.928, 19.702], [9.773, 5.553, 19.659], [1.111, 9.053, 17.783], [9.468, 5.94, 12.45], [2.41, 9.124, 19.363], [6.354, 8.799, 14.01], [2.259, 5.421, 19.411], [7.809, 10.448, 14.596], [7.601, 4.328, 11.607], [8.719, 1.586, 15.39], [-0.247, 2.04, 19.764], [2.501, 0.562, 15.06], [4.131, 9.693, 14.839], [-0.108, 10.7, 17.885], [5.407, 4.601, 12.076], [4.956, 0.748, 12.305], [6.798, 5.576, 16.303], [9.112, 4.016, 9.954], [3.77, 5.181, 13.249], [2.263, 3.567, 17.436], [8.942, 6.009, 14.209], [0.492, 1.585, 15.799], [0.836, 5.53, 17.104], [3.64, 3.898, 16.146], [7.149, 6.995, 18.732], [4.742, 3.789, 17.643]]}, "run_times": ["melt and quench of 2 cells with the learned potential PET-MAD, 64 runs (167 atoms): 3,600 to 5,682 s each on 4 vCPUs (AMD EPYC).", "r²SCAN relaxation, 127 runs (167 atoms): 162 to 1,112 s each on 16 vCPUs (AMD EPYC, Intel Xeon).", "HSE06 single point, 4 runs (167 atoms): 688 to 862 s each on 16 vCPUs (AMD EPYC, Intel Xeon)."]}